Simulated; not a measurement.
{"material": "amorphous SiO₂/largely crystalline HfO₂ with an oxide layer of 75% Na and 25% Sn", "family": "dipole layers between amorphous silica and largely crystalline hafnia", "design": {"dopant": "Sn", "codopant": "Na", "share": 75}, "added_cations_1e14_per_cm2": {"Na": 5.44, "Sn": 1.81}, "method": "Learned potentials made this structure. NEP89 quenched the two films, and PET-MAD relaxed them, and then, with every mass set to 25 u, melted the middle of the stack at 5000 K, held it at 3200 K for 4.5 ps, cooled it to 1400 K in 9 ps and then to 100 K, and relaxed it. r²SCAN at 500 eV (PAW, Γ point, dipole correction) then relaxed it for up to 12 steps, towards 0.12 eV/Å. Atoms tagged 0 stayed where the potentials put them, and those tagged 2 moved as one body. The undoped stacks' and crystalline oxides' values were calculated beforehand in the DFT code, with the same PAW files. A threshold shift is the vacuum step of a blank, which is the same stack with a layer of HfO₂, less this stack's.", "check_against_measurements": "This method missed its check: for six elements, differences between mean shifts were 0.32 V off, where 0.25 was allowed and predicting no change gives 0.44. That supports a large change's direction, and not its size. The other quantities are unchecked. No measured shift was compared for Na. No measured shift was compared for Sn.", "limits": "There is no silicon channel, gate metal or fixed charge, and the layer was put at the interface by hand. The potentials have no explicit long-range electrostatics. PET-MAD's energies favour large dipoles more than r²SCAN's do, so it probably exaggerates differences between layers. The slab's free faces can set its gap. The melt's height is fixed by an assumed volume for each oxide, which the added thickness mostly repeats.", "note": "This is one small glass. Its step scatters from glass to glass by 0.6 to 1.2 V, depending on the layer, so only the mean of many is a prediction. A state's shares are as the DFT code divides it among the atoms, and another division would give other shares.", "zero_of_the_shifts": "The blank only adds HfO₂ to HfO₂, which should shift nothing, yet its vacuum step lies 0.26 ± 0.05 V from that of the stack with no layer, for an unknown cause. So the zero of these shifts is unsure by about that much, and those from the blank were mostly more negative than the measured ones.", "threshold_shift_of_all_cells_V": {"mean": -1.238, "standard_error": 0.077, "cells": 121, "mean_from_the_stack_with_no_layer": -0.966}, "r2SCAN": {"vacuum_step_hafnia_less_silica_eV": 0.665, "slab_gap_eV": 2.993, "highest_filled_state_shares": {"Si": 0.0, "O": 0.95, "Hf": 0.05, "Na": 0.0, "Sn": 0.0}, "lowest_empty_state_shares": {"Si": 0.08, "O": 0.58, "Hf": 0.03, "Na": 0.08, "Sn": 0.23}, "threshold_shift_V": -2.192, "largest_force_left_eV_per_angstrom": 0.452, "dopants": {"Na": {"effective_coordination_number": 3.32, "oxygen_bond_angstrom": 2.342, "share_of_its_oxygens_on_Si": 0.58, "share_of_its_oxygens_on_Hf": 0.53}, "Sn": {"effective_coordination_number": 5.36, "oxygen_bond_angstrom": 2.064, "share_of_its_oxygens_on_Si": 0.64, "share_of_its_oxygens_on_Hf": 0.45}}, "Si_O_Si_bridges": 43, "oxygens_on_one_Si": 10, "O_O_bonds": 0}, "structure_from_the_learned_potentials": {"cell_angstrom": [10.5, 10.5, 28.0], "elements": "Si Si O O Si O Si O Si Si O O O O O O Si O O Si O O Si O O O O O Si O O O O Si O O Si Si O O Si O Si Si O O Si Si O O O O O O Si O O O O O O O Si O O Si O Si Si O O Si O O O Hf Hf O Hf Hf O Hf Hf O O O O O O Hf O O O O O O O O O Hf Hf O O O Hf Hf O O O Hf O O O O Hf O Hf O O Hf Hf O Hf Hf Hf Hf O O O O O Hf O Hf O O O O O Hf O O O Hf O Na O O Na Sn O O Na Na Na O Sn O Na", "tags": "101011110001111000100001101100000001100111100011101010011100011000010001112212221112122122111221222121121112122221211122121121211122221121211122111111111111111", "positions_angstrom": [[10.014, 5.11, 10.879], [3.743, 7.962, 6.062], [1.34, 6.552, 14.406], [6.683, 7.696, 7.957], [0.134, 6.344, 13.399], [1.345, 7.919, 9.395], [9.238, 8.848, 12.034], [2.714, 5.65, 9.188], [7.82, 4.75, 7.115], [2.595, 2.684, 7.392], [5.491, 1.182, 6.228], [3.135, 10.358, 12.79], [5.891, 0.251, 13.123], [9.626, 10.278, 12.623], [6.502, 9.573, 9.858], [7.615, 5.301, 8.634], [2.109, 6.927, 8.372], [10.08, 1.79, 8.228], [6.28, 6.924, 10.355], [6.416, 6.373, 8.842], [4.412, 10.348, 8.191], [3.906, 3.559, 7.711], [4.159, 0.345, 6.654], [9.724, 8.88, 10.487], [7.669, 8.444, 12.014], [9.396, 4.462, 6.952], [6.52, 4.156, 12.251], [4.582, 0.486, 10.696], [6.806, 7.455, 6.345], [1.114, 6.364, 7.24], [6.284, 1.548, 8.725], [2.072, 2.208, 8.828], [2.573, 7.153, 5.21], [4.028, 4.717, 8.832], [5.128, 5.672, 8.179], [0.057, 3.818, 10.023], [10.183, 7.829, 9.383], [6.64, 1.864, 7.16], [7.368, 5.939, 6.09], [4.623, 2.639, 12.325], [7.847, 4.833, 13.195], [0.627, 5.556, 12.016], [9.66, 1.326, 12.086], [9.496, 8.738, 6.417], [3.752, 9.564, 5.762], [1.523, 3.654, 6.718], [4.604, 10.284, 12.237], [0.474, 2.342, 9.453], [4.647, 4.118, 10.175], [0.493, 5.216, 5.022], [10.097, 7.798, 12.893], [6.892, 3.44, 6.882], [9.345, 5.616, 14.118], [9.544, 8.254, 7.978], [1.056, 6.641, 5.648], [9.88, 6.31, 9.793], [8.121, 1.727, 11.809], [0.189, 1.332, 10.707], [3.296, 7.754, 7.627], [2.926, 1.389, 6.501], [8.011, 1.134, 6.762], [8.661, 5.086, 11.742], [4.878, 4.155, 11.814], [10.473, 7.84, 5.465], [5.292, 7.533, 5.73], [9.605, 1.288, 6.734], [10.063, 10.273, 6.352], [5.486, 0.262, 9.371], [0.107, 3.94, 6.014], [7.954, 8.522, 5.875], [10.096, 2.412, 5.626], [6.39, 8.418, 11.011], [1.13, 9.051, 19.296], [3.467, 1.876, 18.761], [2.042, 4.052, 21.161], [8.762, 0.551, 22.543], [3.672, 3.981, 18.956], [4.76, 7.557, 20.967], [3.515, 0.553, 22.552], [6.176, 2.303, 21.442], [0.914, 2.378, 19.368], [10.198, 7.621, 18.711], [0.036, 4.112, 18.585], [10.013, 4.055, 20.956], [0.26, 0.399, 17.562], [10.012, 0.554, 20.96], [4.811, 2.306, 22.919], [6.015, 9.354, 19.41], [4.761, 0.557, 20.964], [0.929, 5.803, 21.442], [3.455, 5.869, 19.332], [3.906, 5.275, 15.412], [6.365, 5.798, 19.356], [10.01, 7.554, 20.957], [2.041, 7.555, 21.162], [1.461, 3.648, 14.838], [10.059, 2.306, 22.917], [7.619, 9.304, 22.966], [7.618, 5.799, 22.971], [5.185, 0.589, 18.772], [6.176, 9.303, 21.444], [0.666, 5.866, 19.354], [5.688, 2.632, 14.825], [2.368, 2.303, 22.978], [6.779, 7.64, 18.54], [8.795, 0.98, 17.628], [2.222, 7.096, 17.075], [2.37, 9.304, 22.977], [8.792, 5.615, 18.396], [3.514, 7.553, 22.554], [7.291, 0.553, 21.151], [4.761, 4.061, 20.967], [2.041, 0.553, 21.164], [6.785, 0.514, 17.457], [0.928, 2.303, 21.446], [9.061, 1.591, 15.822], [5.667, 4.365, 15.628], [7.285, 7.348, 16.606], [10.06, 9.299, 22.917], [8.765, 7.55, 22.543], [7.114, 4.074, 18.598], [7.618, 2.301, 22.965], [1.782, 0.553, 18.803], [2.039, 5.283, 15.975], [0.927, 9.302, 21.445], [8.673, 5.994, 16.27], [7.291, 4.053, 21.152], [10.075, 7.326, 16.73], [8.237, 3.393, 13.912], [4.112, 5.383, 12.409], [7.288, 7.551, 21.159], [3.514, 4.053, 22.553], [10.06, 5.8, 22.914], [8.764, 4.051, 22.541], [6.132, 2.383, 19.369], [6.856, 5.613, 14.292], [4.811, 5.804, 22.928], [3.458, 9.916, 18.335], [2.368, 5.804, 22.973], [3.299, 7.682, 18.586], [8.564, 8.69, 18.699], [5.157, 4.055, 17.625], [4.813, 9.306, 22.923], [6.174, 5.801, 21.45], [5.036, 8.664, 11.894], [2.681, 2.164, 13.532], [7.43, 4.343, 16.633], [10.183, 4.403, 16.519], [2.626, 6.576, 11.493], [10.068, 3.028, 14.912], [4.979, 7.74, 17.647], [8.804, 2.779, 18.503], [6.352, 9.421, 15.868], [4.814, 6.843, 13.828], [2.206, 0.149, 10.716], [0.045, 2.151, 13.136], [6.537, 2.158, 13.069], [2.027, 4.178, 17.733], [1.119, 8.569, 15.659]]}, "structure_after_r2SCAN": {"cell_angstrom": [10.5, 10.5, 28.0], "elements": "Si Si O O Si O Si O Si Si O O O O O O Si O O Si O O Si O O O O O Si O O O O Si O O Si Si O O Si O Si Si O O Si Si O O O O O O Si O O O O O O O Si O O Si O Si Si O O Si O O O Hf Hf O Hf Hf O Hf Hf O O O O O O Hf O O O O O O O O O Hf Hf O O O Hf Hf O O O Hf O O O O Hf O Hf O O Hf Hf O Hf Hf Hf Hf O O O O O Hf O Hf O O O O O Hf O O O Hf O Na O O Na Sn O O Na Na Na O Sn O Na", "tags": "101011110001111000100001101100000001100111100011101010011100011000010001112212221112122122111221222121121112122221211122121121211122221121211122111111111111111", "positions_angstrom": [[10.2, 5.182, 10.742], [3.743, 7.962, 6.062], [1.931, 6.822, 13.919], [6.683, 7.696, 7.957], [0.548, 6.447, 13.215], [1.385, 7.975, 9.353], [9.355, 8.891, 12.039], [2.726, 5.654, 9.17], [7.82, 4.75, 7.115], [2.595, 2.684, 7.392], [5.491, 1.182, 6.228], [3.381, 10.403, 13.035], [6.102, 0.26, 13.113], [9.767, 10.328, 12.629], [6.527, 9.576, 9.833], [7.615, 5.301, 8.634], [2.109, 6.927, 8.372], [10.08, 1.79, 8.228], [6.348, 6.946, 10.353], [6.416, 6.373, 8.842], [4.412, 10.348, 8.191], [3.906, 3.559, 7.711], [4.159, 0.345, 6.654], [9.775, 8.901, 10.474], [7.773, 8.514, 11.997], [9.396, 4.462, 6.952], [6.634, 4.103, 11.784], [4.66, 0.482, 10.758], [6.806, 7.455, 6.345], [1.114, 6.364, 7.24], [6.284, 1.548, 8.725], [2.072, 2.208, 8.828], [2.573, 7.153, 5.21], [4.028, 4.717, 8.832], [5.128, 5.672, 8.179], [0.13, 3.832, 9.938], [10.244, 7.874, 9.362], [6.64, 1.864, 7.16], [7.368, 5.939, 6.09], [4.768, 2.67, 12.375], [7.773, 4.814, 12.748], [0.867, 5.693, 11.767], [9.759, 1.372, 12.051], [9.496, 8.738, 6.417], [3.752, 9.564, 5.762], [1.523, 3.654, 6.718], [4.772, 10.282, 12.313], [0.496, 2.334, 9.426], [4.549, 3.95, 10.115], [0.493, 5.216, 5.022], [10.196, 7.801, 12.861], [6.892, 3.44, 6.882], [10.039, 5.544, 14.118], [9.544, 8.254, 7.978], [1.056, 6.641, 5.648], [9.966, 6.322, 9.626], [8.21, 1.684, 11.731], [0.225, 1.318, 10.655], [3.296, 7.754, 7.627], [2.926, 1.389, 6.501], [8.011, 1.134, 6.762], [8.861, 5.208, 11.615], [4.945, 4.138, 11.698], [10.473, 7.84, 5.465], [5.292, 7.533, 5.73], [9.605, 1.288, 6.734], [10.063, 10.273, 6.352], [5.492, 0.258, 9.376], [0.107, 3.94, 6.014], [7.954, 8.522, 5.875], [10.096, 2.412, 5.626], [6.49, 8.438, 11.008], [1.883, 9.391, 18.922], [4.205, 2.197, 18.395], [2.798, 4.387, 20.802], [9.517, 0.886, 22.184], [4.339, 4.329, 18.673], [5.516, 7.892, 20.609], [4.271, 0.888, 22.194], [6.932, 2.637, 21.084], [1.675, 2.693, 19.025], [10.949, 7.979, 18.419], [0.767, 4.401, 18.346], [10.768, 4.39, 20.598], [0.995, 0.777, 17.186], [10.767, 0.889, 20.602], [5.567, 2.641, 22.56], [6.74, 9.659, 19.043], [5.516, 0.892, 20.606], [1.684, 6.138, 21.084], [4.19, 6.241, 18.923], [4.454, 5.303, 15.176], [7.075, 6.154, 19.003], [10.765, 7.889, 20.599], [2.797, 7.89, 20.804], [1.923, 3.943, 14.459], [10.815, 2.64, 22.558], [8.375, 9.639, 22.608], [8.374, 6.134, 22.613], [5.919, 0.913, 18.418], [6.931, 9.638, 21.086], [1.416, 6.201, 18.998], [5.947, 2.674, 14.793], [3.124, 2.638, 22.619], [7.57, 7.989, 18.187], [9.502, 1.303, 17.355], [3.092, 7.411, 16.53], [3.125, 9.639, 22.618], [9.461, 6.068, 18.135], [4.269, 7.888, 22.196], [8.046, 0.888, 20.792], [5.517, 4.395, 20.608], [2.796, 0.888, 20.806], [7.514, 0.812, 17.122], [1.684, 2.638, 21.087], [9.629, 2.017, 15.58], [6.264, 4.513, 15.396], [8.123, 7.755, 16.233], [10.816, 9.634, 22.558], [9.52, 7.884, 22.185], [7.807, 4.408, 18.296], [8.373, 2.636, 22.607], [2.528, 0.874, 18.423], [2.575, 5.537, 15.665], [1.683, 9.637, 21.087], [9.455, 6.34, 16.104], [8.047, 4.388, 20.794], [10.959, 7.591, 16.438], [8.264, 3.554, 13.674], [4.338, 5.462, 12.236], [8.043, 7.886, 20.8], [4.269, 4.388, 22.195], [10.815, 6.135, 22.555], [9.52, 4.385, 22.183], [6.89, 2.69, 19.018], [7.026, 5.804, 13.773], [5.566, 6.139, 22.57], [4.204, 10.234, 17.898], [3.123, 6.139, 22.615], [4.099, 8.014, 18.075], [9.335, 9.09, 18.317], [5.855, 4.362, 17.375], [5.568, 9.64, 22.564], [6.929, 6.136, 21.091], [5.146, 8.674, 11.919], [3.475, 2.242, 14.224], [8.085, 4.738, 16.301], [10.904, 4.697, 16.359], [2.915, 6.91, 11.681], [10.482, 3.499, 14.617], [5.804, 8.065, 17.193], [9.508, 3.126, 18.221], [6.914, 9.63, 15.576], [5.049, 6.948, 13.724], [2.421, 0.899, 11.225], [0.142, 2.366, 12.935], [6.711, 2.173, 13.013], [2.733, 4.492, 17.413], [1.87, 8.887, 15.206]]}, "run_times": ["melt and quench of 2 cells with the learned potential PET-MAD, 64 runs (159 atoms): 3,221 to 5,228 s each on 4 vCPUs (AMD EPYC, Intel Xeon).", "r²SCAN relaxation, 124 runs (159 atoms): 97 to 925 s each on 16 vCPUs (AMD EPYC, Intel Xeon).", "HSE06 single point, 4 runs (159 atoms): 355 to 766 s each on 16 vCPUs (AMD EPYC, Intel Xeon)."]}